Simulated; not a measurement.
{"material": "amorphous SiO₂/largely crystalline HfO₂ with an oxide layer of Ga, at 3.6×10¹⁴ cations/cm²", "family": "thinner and thicker dipole layers between amorphous silica and largely crystalline hafnia", "design": {"dopant": "Ga", "codopant": null, "share": 50, "cations": 4}, "added_cations_1e14_per_cm2": {"Ga": 3.63}, "method": "Learned potentials made this structure. NEP89 quenched the two films, and PET-MAD relaxed them, and then, with every mass set to 25 u, melted the middle of the stack at 5000 K, held it at 3200 K for 4.5 ps, cooled it to 1400 K in 9 ps and then to 100 K, and relaxed it. r²SCAN at 500 eV (PAW, Γ point, dipole correction) then relaxed it for up to 12 steps, towards 0.12 eV/Å. Atoms tagged 0 stayed where the potentials put them, and those tagged 2 moved as one body. The undoped stacks' and crystalline oxides' values were calculated beforehand in the DFT code, with the same PAW files. A threshold shift is the vacuum step of a blank, which is the same stack with a layer of HfO₂, less this stack's. The blank's layer has as many cations as this one. What HSE06 adds to the blank is taken from a blank with eight. No cell was tested for whether bonds still join the silica to the hafnia.", "check_against_measurements": "At this dose the method failed its check. With La, Al and Y, mean shifts from the blank were 0.165 V off, where predicting no shift gives 0.166, though the three came out in the measured order. From the stack with no layer, which wasn't the check's zero, they were 0.05 V off. The measured values were interpolated or scaled from other doses, and the other elements and quantities are unchecked at this one. No measured shift was compared for Ga.", "limits": "There is no silicon channel, gate metal or fixed charge, and the layer was put at the interface by hand. The potentials have no explicit long-range electrostatics. PET-MAD's energies favour large dipoles more than r²SCAN's do, so it probably exaggerates differences between layers. The slab's free faces can set its gap. The melt's height is fixed by an assumed volume for each oxide, which the added thickness mostly repeats.", "note": "This is one small glass. Its step scatters from glass to glass by 0.6 to 1.2 V, depending on the layer, so only the mean of many is a prediction. A state's shares are as the DFT code divides it among the atoms, and another division would give other shares.", "zero_of_the_shifts": "The blank only adds HfO₂ to HfO₂, which should shift nothing, yet its vacuum step lies 0.21 ± 0.05 V from that of the stack with no layer, for an unknown cause. So the zero of these shifts is unsure by about that much, and those from the blank were mostly more negative than the measured ones.", "threshold_shift_of_all_cells_V": {"mean": 0.1, "standard_error": 0.074, "cells": 126, "mean_from_the_stack_with_no_layer": 0.311}, "r2SCAN": {"vacuum_step_hafnia_less_silica_eV": -0.877, "slab_gap_eV": 3.636, "highest_filled_state_shares": {"O": 0.96, "Si": 0.0, "Hf": 0.04, "Ga": 0.0}, "lowest_empty_state_shares": {"O": 0.53, "Si": 0.02, "Hf": 0.37, "Ga": 0.08}, "threshold_shift_V": -0.534, "largest_force_left_eV_per_angstrom": 0.066, "dopants": {"Ga": {"effective_coordination_number": 4.38, "oxygen_bond_angstrom": 1.888, "share_of_its_oxygens_on_Si": 0.36, "share_of_its_oxygens_on_Hf": 0.64}}, "Si_O_Si_bridges": 41, "oxygens_on_one_Si": 14, "O_O_bonds": 0}, "structure_from_the_learned_potentials": {"cell_angstrom": [10.5, 10.5, 28.0], "elements": "O Si O Si O O Si Si O Si O Si O O O O Si O O O O Si Si O O O Si O O O O O Si O O O O Si O O O O Si O O Si Si Si O O O Si O O Si O O O O O O Si Si O O O O O Si Si Si Si O Hf O O Hf O O O Hf Hf O O O Hf O Hf O Hf O O Hf O O O O Hf O O O O O Hf Hf O O Hf Hf O O Hf Hf O Hf O O Hf O O O O O O O O Hf O Hf O Hf O O O O O O Hf O O O Hf Hf Hf Ga Ga Ga O Ga O O O O O", "tags": "0011100001111100010101111001100101010111011010111111001101100000000000111122222221121211112122221211111121212222222221211112222111221212111121111111111111", "positions_angstrom": [[10.264, 2.8, 5.518], [2.263, 7.018, 7.062], [4.734, 5.39, 12.132], [7.287, 1.045, 12.343], [4.204, 7.404, 10.598], [3.798, 2.827, 8.307], [10.419, 5.594, 7.557], [8.931, 3.667, 6.026], [3.517, 6.931, 6.059], [5.408, 6.433, 11.102], [5.237, 1.723, 9.972], [3.777, 2.34, 9.82], [8.234, 5.689, 13.153], [4.947, 9.855, 10.963], [2.628, 7.058, 8.642], [5.298, 7.05, 7.883], [6.586, 6.3, 8.475], [7.46, 10.318, 13.429], [7.691, 7.498, 8.54], [8.869, 6.534, 10.659], [1.378, 5.684, 6.879], [0.986, 10.321, 15.856], [3.722, 1.325, 16.464], [9.262, 2.434, 10.023], [0.994, 9.622, 14.432], [4.754, 1.205, 6.366], [3.985, 2.627, 6.702], [7.247, 0.444, 10.795], [0.752, 2.324, 11.901], [5.816, 10.239, 8.336], [1.142, 0.468, 6.148], [6.346, 7.534, 11.873], [9.658, 3.0, 8.588], [2.547, 4.323, 13.27], [2.437, 2.69, 6.154], [2.56, 0.082, 16.504], [10.167, 6.987, 8.334], [9.442, 5.852, 11.991], [3.566, 3.482, 10.922], [2.891, 0.896, 12.635], [7.506, 3.908, 5.24], [1.485, 8.158, 10.535], [5.844, 0.234, 9.951], [3.308, 9.922, 7.458], [9.832, 4.341, 11.714], [5.055, 7.336, 6.296], [0.599, 9.402, 10.002], [9.064, 7.515, 9.389], [6.222, 5.702, 9.934], [8.615, 2.027, 12.487], [9.538, 8.957, 9.897], [3.249, 4.71, 11.887], [1.452, 8.335, 6.554], [1.031, 9.946, 8.554], [2.637, 7.1, 10.225], [2.538, 1.341, 10.08], [5.306, 8.948, 6.072], [2.312, 5.734, 11.024], [0.091, 6.757, 12.663], [5.923, 6.235, 5.43], [10.247, 4.506, 8.74], [1.723, 9.815, 7.133], [6.281, 4.722, 6.001], [6.855, 5.044, 7.491], [4.933, 3.802, 6.073], [8.547, 2.899, 7.409], [9.44, 5.187, 6.336], [0.447, 2.175, 8.003], [0.943, 2.064, 6.433], [4.836, 10.209, 7.03], [1.783, 1.13, 11.511], [9.733, 2.745, 11.552], [4.066, 10.236, 19.066], [1.639, 4.892, 14.954], [0.544, 6.331, 22.696], [0.539, 8.773, 22.758], [9.293, 2.385, 22.335], [2.29, 6.38, 20.738], [4.039, 6.33, 22.695], [2.291, 1.133, 20.754], [2.29, 7.626, 22.327], [1.364, 7.784, 13.846], [0.614, 4.828, 19.054], [9.29, 9.105, 20.945], [5.182, 0.57, 16.697], [5.792, 2.385, 22.336], [3.314, 2.145, 17.806], [2.293, 3.739, 18.56], [8.302, 7.676, 14.714], [5.824, 0.774, 18.67], [5.787, 6.384, 20.737], [4.938, 10.179, 14.175], [0.543, 4.968, 21.22], [2.29, 3.851, 20.938], [7.541, 8.773, 22.76], [0.541, 3.53, 22.754], [6.103, 8.38, 16.507], [9.29, 7.629, 22.328], [8.316, 5.794, 16.484], [7.501, 5.07, 19.092], [8.954, 7.549, 18.155], [8.355, 9.69, 16.557], [3.928, 4.69, 19.074], [4.703, 8.874, 12.657], [4.041, 10.22, 21.236], [3.729, 2.142, 15.098], [9.293, 6.381, 20.741], [2.392, 9.375, 18.342], [7.542, 10.221, 21.238], [5.792, 3.856, 20.941], [7.542, 1.088, 22.713], [2.291, 2.383, 22.336], [0.541, 10.22, 21.237], [9.294, 3.851, 20.936], [7.544, 4.967, 21.217], [0.544, 1.086, 22.712], [4.039, 8.771, 22.756], [9.317, 2.595, 15.817], [4.042, 1.085, 22.711], [7.535, 10.312, 19.036], [9.332, 3.543, 17.476], [6.159, 2.625, 18.188], [0.555, 9.242, 16.978], [5.792, 9.109, 20.948], [7.544, 3.53, 22.751], [5.791, 1.137, 20.754], [5.79, 7.627, 22.327], [5.292, 5.507, 16.714], [6.816, 10.378, 15.338], [10.131, 4.114, 14.75], [4.04, 4.967, 21.219], [2.29, 9.106, 20.945], [2.084, 4.302, 16.729], [9.292, 1.132, 20.755], [0.595, 9.998, 19.187], [7.539, 6.333, 22.691], [3.211, 7.874, 17.467], [4.486, 7.156, 16.063], [7.601, 1.668, 15.57], [2.9, 8.278, 12.774], [4.04, 3.528, 22.752], [5.771, 4.498, 18.324], [9.273, 5.377, 18.312], [9.329, 9.456, 18.334], [7.031, 7.102, 13.548], [4.382, 1.391, 13.537], [7.833, 7.713, 16.544], [2.806, 6.619, 14.894], [9.218, 5.876, 14.86], [0.234, 1.237, 15.92], [5.344, 7.45, 14.167], [5.951, 1.894, 12.758], [0.402, 6.505, 15.25], [0.732, 10.428, 11.226]]}, "structure_after_r2SCAN": {"cell_angstrom": [10.5, 10.5, 28.0], "elements": "O Si O Si O O Si Si O Si O Si O O O O Si O O O O Si Si O O O Si O O O O O Si O O O O Si O O O O Si O O Si Si Si O O O Si O O Si O O O O O O Si Si O O O O O Si Si Si Si O Hf O O Hf O O O Hf Hf O O O Hf O Hf O Hf O O Hf O O O O Hf O O O O O Hf Hf O O Hf Hf O O Hf Hf O Hf O O Hf O O O O O O O O Hf O Hf O Hf O O O O O O Hf O O O Hf Hf Hf Ga Ga Ga O Ga O O O O O", "tags": "0011100001111100010101111001100101010111011010111111001101100000000000111122222221121211112122221211111121212222222221211112222111221212111121111111111111", "positions_angstrom": [[10.264, 2.8, 5.518], [2.263, 7.018, 7.062], [4.725, 5.448, 12.144], [7.232, 1.035, 12.353], [4.17, 7.437, 10.611], [3.798, 2.827, 8.307], [10.419, 5.594, 7.557], [8.931, 3.667, 6.026], [3.517, 6.931, 6.059], [5.394, 6.487, 11.108], [5.232, 1.738, 9.971], [3.776, 2.371, 9.832], [8.202, 5.774, 13.166], [4.881, 9.883, 10.945], [2.628, 7.058, 8.642], [5.298, 7.05, 7.883], [6.586, 6.3, 8.475], [7.373, 10.308, 13.443], [7.691, 7.498, 8.54], [8.876, 6.549, 10.662], [1.378, 5.684, 6.879], [0.924, 10.395, 15.908], [3.64, 1.436, 16.486], [9.24, 2.433, 10.016], [0.948, 9.699, 14.478], [4.754, 1.205, 6.366], [3.985, 2.627, 6.702], [7.206, 0.424, 10.812], [0.705, 2.338, 11.901], [5.816, 10.239, 8.336], [1.142, 0.468, 6.148], [6.324, 7.61, 11.852], [9.658, 3.0, 8.588], [2.553, 4.386, 13.296], [2.437, 2.69, 6.154], [2.493, 0.187, 16.54], [10.167, 6.987, 8.334], [9.416, 5.863, 12.008], [3.597, 3.506, 10.951], [2.848, 0.923, 12.646], [7.506, 3.908, 5.24], [1.449, 8.149, 10.531], [5.813, 0.239, 9.949], [3.308, 9.922, 7.458], [9.732, 4.333, 11.738], [5.055, 7.336, 6.296], [0.585, 9.408, 9.997], [9.065, 7.52, 9.387], [6.201, 5.735, 9.942], [8.573, 1.999, 12.481], [9.524, 8.971, 9.885], [3.252, 4.743, 11.904], [1.452, 8.335, 6.554], [1.031, 9.946, 8.554], [2.616, 7.105, 10.224], [2.521, 1.391, 10.092], [5.306, 8.948, 6.072], [2.306, 5.731, 11.01], [0.098, 6.735, 12.675], [5.923, 6.235, 5.43], [10.247, 4.506, 8.74], [1.723, 9.815, 7.133], [6.281, 4.722, 6.001], [6.855, 5.044, 7.491], [4.933, 3.802, 6.073], [8.547, 2.899, 7.409], [9.44, 5.187, 6.336], [0.447, 2.175, 8.003], [0.943, 2.064, 6.433], [4.836, 10.209, 7.03], [1.752, 1.159, 11.51], [9.679, 2.741, 11.554], [3.977, 10.392, 19.088], [1.618, 4.983, 14.973], [0.451, 6.501, 22.712], [0.446, 8.942, 22.773], [9.2, 2.554, 22.35], [2.197, 6.55, 20.753], [3.946, 6.5, 22.71], [2.198, 1.302, 20.769], [2.197, 7.796, 22.342], [1.308, 7.862, 13.864], [0.533, 4.974, 19.071], [9.197, 9.275, 20.96], [5.112, 0.703, 16.717], [5.7, 2.554, 22.351], [3.221, 2.275, 17.813], [2.202, 3.86, 18.594], [8.305, 7.767, 14.703], [5.736, 0.932, 18.692], [5.694, 6.554, 20.752], [4.853, 10.239, 14.209], [0.45, 5.137, 21.235], [2.198, 4.02, 20.954], [7.448, 8.943, 22.775], [0.448, 3.699, 22.77], [6.089, 8.516, 16.448], [9.198, 7.798, 22.343], [8.292, 5.926, 16.5], [7.422, 5.217, 19.115], [8.896, 7.685, 18.19], [8.32, 9.799, 16.556], [3.824, 4.837, 19.092], [4.65, 8.943, 12.671], [3.948, 10.389, 21.251], [3.641, 2.228, 15.104], [9.2, 6.55, 20.756], [2.324, 9.48, 18.393], [7.449, 10.39, 21.253], [5.699, 4.025, 20.956], [7.449, 1.257, 22.728], [2.198, 2.552, 22.351], [0.448, 10.389, 21.252], [9.202, 4.02, 20.952], [7.451, 5.137, 21.232], [0.451, 1.255, 22.728], [3.946, 8.941, 22.771], [9.26, 2.69, 15.858], [3.949, 1.255, 22.727], [7.448, 10.472, 19.042], [9.241, 3.647, 17.508], [6.025, 2.796, 18.217], [0.52, 9.3, 17.026], [5.699, 9.279, 20.964], [7.452, 3.699, 22.766], [5.698, 1.306, 20.769], [5.697, 7.797, 22.342], [5.241, 5.669, 16.743], [6.739, 10.469, 15.359], [10.104, 4.189, 14.782], [3.948, 5.136, 21.234], [2.197, 9.275, 20.96], [2.026, 4.436, 16.762], [9.199, 1.301, 20.77], [0.508, 10.178, 19.198], [7.446, 6.502, 22.706], [3.215, 8.035, 17.485], [4.455, 7.299, 16.059], [7.556, 1.753, 15.577], [2.847, 8.351, 12.794], [3.947, 3.698, 22.767], [5.678, 4.668, 18.37], [9.195, 5.503, 18.333], [9.249, 9.6, 18.362], [7.031, 7.236, 13.526], [4.315, 1.454, 13.565], [7.832, 7.849, 16.531], [2.759, 6.731, 14.919], [9.187, 5.957, 14.868], [0.15, 1.303, 16.004], [5.322, 7.531, 14.142], [5.908, 1.892, 12.777], [0.367, 6.59, 15.27], [0.726, 10.439, 11.213]]}, "run_times": ["melt and quench of 2 cells with the learned potential PET-MAD, 64 runs (154 atoms): 1,950 to 4,652 s each on 4 vCPUs (AMD EPYC, Intel Xeon).", "r²SCAN relaxation, 128 runs (154 atoms): 86 to 663 s each on 16 vCPUs (AMD EPYC, Intel Xeon).", "HSE06 single point, 4 runs (154 atoms): 330 to 685 s each on 16 vCPUs (AMD EPYC, Intel Xeon)."]}